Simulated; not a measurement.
{"material": "amorphous La₂Si₂O₇", "defect": "interstitial C", "method": "These results are calculated by density functional theory, in the hybrid HSE06 unless a key names another functional. The film is modelled by 6 periodic cells, with no surface, which were chosen from 8 for a low energy, a wide gap and few dangling bonds. First the learned potential PET-MAD-S 1.6 quenched them from the melt at about 70 K/ps, with springs to keep hot anions from pairing. r²SCAN then aged each by keeping whichever of over 100 local disturbances lowered it, and r²SCAN+rVV10 relaxed it to zero stress. Plain r²SCAN then relaxed its atoms once more. Each site is a random hollow of a cell. The film only relaxes about the defect, and isn't melted or annealed with it, so an impurity that was there during growth may be bonded otherwise. The search can move the defect by a bond or more, and to another place at each charge. Our plane-wave PAW DFT code relaxed each charge at fixed volume and spin, first in r²SCAN (500 eV) from distorted starts and from the neighbouring charges' structures, and then in HSE06 (450 eV) from the best of those, at Γ. Spin–orbit coupling and zero-point motion are left out. Charged cells have Kumagai and Oba's correction, and vertical levels that of Gake et al., both in our own code, with the film's dielectric constants from perturbation theory in r²SCAN, at Γ in one to three of its cells.", "known_error": "In our tests, mostly on vacancies, H and main-group guests in oxides and nitrides, a site's thermodynamic level in HSE06 moved by 0.05 eV in VASP at the same structures (root mean square), by 0.2 in a cell four times as large, and by 0.2 with 60% more starts, which moved a mean of six sites by 0.1. Most hardly moved, and a few by 1 eV or more. Those starts moved HSE06's vertical levels by 0.4 eV, and formation energies in both HSE06 and r²SCAN by 0.2, apart from two sites in Si₃N₄. Where we compared them, HSE06's gaps of such cells lay from about 1.5 eV under measured ones (SiO₂ and AlN) to about 1 over (Nb₂O₅), so whether a level near an edge is in a real film's gap isn't settled.", "check_against_measurements": "In HSE06, eleven vertical levels in amorphous oxides were 0.9 eV from measured absorption, photoemission and detrapping energies (root mean square), which misses our bar of 0.6, though an absorption also has the attraction that these leave out. The error in a change was 1.2 eV, against 2.1 for predicting none. HSE06's thermodynamic levels in two silicate glasses failed against redox potentials in melts: under 80% of pairs were in order, and changes were worse than predicting none. A melt compensates each charge and these cells don't, and the errors follow the defect's charge, by about 1 eV for each unit.", "definitions": "A level is the Fermi level at which two relaxed charges are equal in energy, whatever barrier lies between them. A vertical level keeps the atoms of its first charge, and has no attraction between electron and hole. Each method's edges are its own highest filled and lowest empty levels of the same cell with nothing added. They can be tail states, and they and the film's own traps can lie on the miscoordinated atoms that a fast quench leaves. U is the level at which a charge gains an electron less that at which it loses one. It is given only at sites where every carrier is on or beside the defect, and the spin on the C changes in both steps with no bond between anions made or broken, so its mean needn't be the difference of the mean levels. A carrier counts as spread if under about half of it lies in a sphere of 15 atoms' volume. So small a cell can't hold a shallow, hydrogen-like state. A state with no unpaired electron is spin-restricted. Each method has its own state of each charge, which is the lowest that it found, except that one with a spread carrier has to be 0.7 eV lower to count, and one with a carrier trapped elsewhere 0.5 eV. Charges that weren't tried can be lower, as the film itself can trap further carriers. A bond is any contact within 0.45 Å of the covalent radii's sum that no third atom bridges at over 80°. Formation energies have the Fermi level at the method's own valence edge, and exchange atoms with graphite. They leave out what the glass itself gained, where undoing the defect shows a gain. If the C held all the change, its formal valence would be the charge. An atom's spin or share is that in its Voronoi cell.", "charges_tried": ["+4", "+3", "+2", "+1", "0", "−1", "−2", "−3", "−4"], "site": "1 of 6", "place_angstrom": [8.21, 10.52, 0.44], "the_host_cells_atoms_by_number_of_bonds_in_r2scan": {"La": {"6": 1, "7": 9, "8": 8, "9": 2}, "O": {"2": 4, "3": 41, "4": 25}, "Si": {"4": 20}}, "structure_before_relaxing_made_from_the_r2scan_host": {"lattice_angstrom": [[11.653, -0.298, -0.091], [-0.302, 11.568, 0.179], [-0.093, 0.178, 11.72]], "positions_angstrom": {"La1": [3.05, 7.36, 1.51], "La2": [6.47, 0.7, 4.07], "La3": [3.47, 11.09, 6.94], "La4": [6.36, 5.7, 11.92], "La5": [8.95, 8.42, 9.09], "La6": [4.01, 3.7, 6.88], "La7": [3.03, 3.12, 10.58], "La8": [7.84, 4.84, 3.77], "La9": [9.63, 1.43, 6.59], "La10": [5.71, 7.01, 6.27], "La11": [9.17, 8.69, 0.76], "La12": [8.57, 8.97, 4.64], "La13": [1.83, 1.69, 4.44], "La14": [5.5, 8.92, 10.52], "La15": [0.8, 5.25, 5.15], "La16": [1.0, 9.19, 10.08], "La17": [8.25, 2.03, 0.75], "La18": [0.55, 9.43, 4.1], "La19": [9.4, 4.16, 9.6], "La20": [11.39, 0.55, 10.9], "O21": [3.84, 5.47, 2.42], "O22": [8.76, 4.33, 6.16], "O23": [4.44, 1.96, 8.68], "O24": [2.73, 4.1, 4.5], "O25": [10.22, 10.45, 3.8], "O26": [8.05, 2.73, 8.0], "O27": [0.82, 5.03, 11.79], "O28": [10.61, 6.12, 10.33], "O29": [3.31, 9.56, 11.32], "O30": [4.71, 10.83, 9.09], "O31": [1.0, 10.98, 5.93], "O32": [3.72, 4.87, 9.14], "O33": [5.69, 11.17, 6.44], "O34": [7.97, -0.02, 8.05], "O35": [0.23, 3.85, 2.39], "O36": [10.78, 2.97, 7.98], "O37": [6.52, 0.99, 10.16], "O38": [7.56, 9.22, 2.39], "O39": [1.23, 7.6, 6.42], "O40": [7.45, 6.61, 2.19], "O41": [8.63, 6.14, 8.18], "O42": [8.06, 11.12, 5.7], "O43": [10.46, 9.49, 10.63], "O44": [6.14, 7.95, 4.11], "O45": [10.28, 7.98, 2.83], "O46": [1.17, 2.32, 9.37], "O47": [5.41, 7.98, 1.34], "O48": [3.39, 6.13, 6.46], "O49": [8.51, 0.49, 2.81], "O50": [10.4, 10.99, 7.6], "O51": [1.55, 3.96, 7.16], "O52": [1.65, 11.4, 3.25], "O53": [1.45, 2.31, 0.5], "O54": [10.66, 6.03, 1.2], "O55": [1.34, 11.13, 11.65], "O56": [3.66, 11.09, 1.59], "O57": [4.09, 11.18, 4.22], "O58": [7.81, 4.11, 11.17], "O59": [0.66, 1.55, 6.87], "O60": [7.17, 2.53, 5.49], "O61": [6.12, 1.41, 1.72], "O62": [10.69, 6.03, 6.61], "O63": [3.95, 0.71, 10.83], "O64": [10.16, -0.5, 1.01], "O65": [0.85, 6.93, 3.27], "O66": [4.82, 3.41, 0.33], "O67": [7.3, 9.07, 7.2], "O68": [8.18, 6.73, 5.61], "O69": [11.04, 1.25, 2.76], "O70": [9.22, 3.16, 2.77], "O71": [10.53, 2.89, 11.73], "O72": [5.28, 4.91, 4.62], "O73": [1.35, 10.97, 8.48], "O74": [6.67, 3.88, 2.0], "O75": [4.08, 6.75, 11.0], "O76": [11.21, 8.07, 8.29], "O77": [10.62, 8.46, 5.73], "O78": [5.19, 7.18, 8.74], "O79": [3.65, 8.7, 6.68], "O80": [7.6, 7.63, 10.94], "O81": [2.58, 7.3, 8.74], "O82": [3.49, 1.66, 5.88], "O83": [9.09, 1.1, 10.24], "O84": [4.41, 2.93, 3.01], "O85": [7.55, 10.25, 10.46], "O86": [6.26, 4.59, 7.09], "O87": [11.2, 2.86, 4.73], "O88": [2.76, 9.1, 3.09], "O89": [10.27, 5.47, 3.82], "O90": [0.98, 7.61, 11.83], "Si91": [9.04, 5.86, 6.67], "Si92": [5.41, 2.85, 1.72], "Si93": [0.38, 3.47, 0.78], "Si94": [0.31, 11.45, 7.35], "Si95": [5.01, 0.74, 9.56], "Si96": [6.53, 7.95, 2.53], "Si97": [10.01, -0.03, 2.56], "Si98": [7.11, 10.66, 6.96], "Si99": [7.39, 3.51, 6.77], "Si100": [7.89, 0.19, 9.69], "Si101": [11.33, 7.54, 6.81], "Si102": [3.9, 6.44, 9.42], "Si103": [0.68, 2.85, 7.93], "Si104": [2.75, 7.46, 7.09], "Si105": [-0.1, 6.41, 11.7], "Si106": [10.93, 6.48, 2.76], "Si107": [3.11, 10.69, 3.06], "Si108": [4.08, 4.46, 3.64], "Si109": [2.93, 11.05, 11.85], "Si110": [10.71, 2.8, 3.18], "C111": [8.21, 10.52, 0.44]}}, "gap_in_hse06_ev": 6.17, "gap_in_r2scan_ev": 4.92, "levels": [{"charges": "+4/+3", "above_valence_edge_in_hse06_ev": 5.23, "below_conduction_edge_in_hse06_ev": 0.94, "above_valence_edge_in_r2scan_ev": 4.31}, {"charges": "+3/+2", "above_valence_edge_in_hse06_ev": 2.37, "below_conduction_edge_in_hse06_ev": 3.8, "above_valence_edge_in_r2scan_ev": 1.61}, {"charges": "+2/+1", "above_valence_edge_in_hse06_ev": 4.3, "below_conduction_edge_in_hse06_ev": 1.86, "above_valence_edge_in_r2scan_ev": 3.46}, {"charges": "+1/0", "above_valence_edge_in_hse06_ev": 4.01, "below_conduction_edge_in_hse06_ev": 2.16, "above_valence_edge_in_r2scan_ev": 3.42, "notes_on_hse06": ["Here neither charge is the lowest anywhere in the gap."]}, {"charges": "0/−1", "above_valence_edge_in_hse06_ev": 3.63, "below_conduction_edge_in_hse06_ev": 2.54, "above_valence_edge_in_r2scan_ev": 2.93}, {"charges": "−1/−2", "above_valence_edge_in_hse06_ev": 4.29, "below_conduction_edge_in_hse06_ev": 1.87, "above_valence_edge_in_r2scan_ev": 3.55}, {"charges": "−2/−3", "above_valence_edge_in_hse06_ev": 5.39, "below_conduction_edge_in_hse06_ev": 0.77, "above_valence_edge_in_r2scan_ev": 4.48}, {"charges": "−3/−4", "above_valence_edge_in_hse06_ev": 3.71, "below_conduction_edge_in_hse06_ev": 2.45, "above_valence_edge_in_r2scan_ev": 3.02}, {"charges": "+4/+2", "above_valence_edge_in_hse06_ev": 3.8, "below_conduction_edge_in_hse06_ev": 2.37, "above_valence_edge_in_r2scan_ev": 2.96}, {"charges": "+2/0", "above_valence_edge_in_hse06_ev": 4.16, "below_conduction_edge_in_hse06_ev": 2.01, "above_valence_edge_in_r2scan_ev": 3.44}, {"charges": "+1/−1", "above_valence_edge_in_hse06_ev": 3.82, "below_conduction_edge_in_hse06_ev": 2.35, "above_valence_edge_in_r2scan_ev": 3.17}, {"charges": "−2/−4", "above_valence_edge_in_hse06_ev": 4.55, "below_conduction_edge_in_hse06_ev": 1.61, "above_valence_edge_in_r2scan_ev": 3.75}, {"charges": "+2/−1", "above_valence_edge_in_hse06_ev": 3.98, "below_conduction_edge_in_hse06_ev": 2.19, "above_valence_edge_in_r2scan_ev": 3.27}], "vertical_levels": [{"from_charge": "+3", "to_charge": "+4", "above_valence_edge_in_hse06_ev": 2.74, "below_conduction_edge_in_hse06_ev": 3.42}, {"from_charge": "+2", "to_charge": "+1", "above_valence_edge_in_hse06_ev": 5.93, "below_conduction_edge_in_hse06_ev": 0.23}, {"from_charge": "+1", "to_charge": "+2", "above_valence_edge_in_hse06_ev": 2.35, "below_conduction_edge_in_hse06_ev": 3.81}, {"from_charge": "+1", "to_charge": "0", "above_valence_edge_in_hse06_ev": 5.99, "below_conduction_edge_in_hse06_ev": 0.17}, {"from_charge": "0", "to_charge": "+1", "above_valence_edge_in_hse06_ev": 2.07, "below_conduction_edge_in_hse06_ev": 4.09}, {"from_charge": "0", "to_charge": "−1", "above_valence_edge_in_hse06_ev": 5.66, "below_conduction_edge_in_hse06_ev": 0.5}, {"from_charge": "−1", "to_charge": "0", "above_valence_edge_in_hse06_ev": 1.96, "below_conduction_edge_in_hse06_ev": 4.2}, {"from_charge": "−1", "to_charge": "−2", "above_valence_edge_in_hse06_ev": 5.61, "below_conduction_edge_in_hse06_ev": 0.56}, {"from_charge": "−2", "to_charge": "−1", "above_valence_edge_in_hse06_ev": 2.97, "below_conduction_edge_in_hse06_ev": 3.2}, {"from_charge": "−3", "to_charge": "−2", "above_valence_edge_in_hse06_ev": 1.54, "below_conduction_edge_in_hse06_ev": 4.63}, {"from_charge": "−3", "to_charge": "−4", "above_valence_edge_in_hse06_ev": 4.89, "below_conduction_edge_in_hse06_ev": 1.28}, {"from_charge": "−4", "to_charge": "−3", "above_valence_edge_in_hse06_ev": 2.6, "below_conduction_edge_in_hse06_ev": 3.57}], "u_by_charge_in_hse06_ev": {"+3": -2.86, "+2": 1.93, "+1": -0.29, "0": -0.38, "−1": 0.67, "−2": 1.1, "−3": -1.68}, "states_in_hse06": [{"charge": "+4", "unpaired_electrons": 0, "lowest_of_the_charges_tried_at_fermi_levels": "below 3.80 eV", "formation_energy_in_r2scan_ev": -8.18, "correction_included_in_hse06_ev": 1.79, "bonds_of_the_added_C": "O at 1.27, O at 1.28, O at 1.29 Å", "unpaired_electrons_tried_in_either_method": [0], "starts": {"HSE06": 1, "r²SCAN": 13}, "largest_force_ev_per_angstrom": 0.013, "relaxed_positions_of_atoms_that_moved_over_0.15_angstrom": {"La1": [2.88, 7.64, 1.3], "La2": [6.49, 0.99, 3.88], "La3": [3.78, 11.04, 6.58], "La4": [6.83, 5.5, 9.92], "La5": [9.11, 8.82, 8.94], "La7": [3.18, 3.37, 10.72], "La8": [7.98, 4.63, 3.79], "La9": [9.83, 1.14, 5.98], "La11": [8.8, 8.4, 0.76], "La12": [8.41, 8.91, 4.57], "La13": [1.85, 1.9, 4.6], "La14": [5.4, 9.03, 10.6], "La16": [1.19, 9.31, 9.83], "La17": [8.31, 2.06, 0.47], "La18": [0.57, 9.49, 4.45], "La19": [10.31, 3.81, 9.51], "La20": [11.1, 0.21, 10.91], "O21": [4.12, 6.37, 3.14], "O22": [8.92, 4.11, 7.3], "O23": [4.23, 2.17, 8.83], "O24": [2.63, 4.29, 4.24], "O25": [10.3, 9.94, 3.26], "O26": [7.87, 1.81, 7.82], "O27": [0.81, 5.13, 12.03], "O28": [10.65, 5.9, 10.31], "O29": [3.35, 9.8, 11.69], "O30": [4.35, 10.98, 9.02], "O31": [-0.08, 11.8, 6.15], "O32": [3.77, 5.06, 9.16], "O33": [6.19, 11.48, 6.27], "O34": [7.56, -0.74, 8.53], "O35": [0.31, 3.56, 2.41], "O36": [11.0, 2.18, 7.73], "O37": [6.37, 1.12, 9.96], "O38": [7.41, 9.75, 2.39], "O39": [1.11, 7.54, 6.31], "O40": [7.59, 7.66, -1.09], "O41": [8.45, 6.53, 8.27], "O42": [8.72, 10.55, 6.64], "O43": [10.06, 9.49, 10.91], "O44": [6.43, 7.45, 3.92], "O45": [9.25, 7.36, 2.96], "O46": [1.18, 3.41, 9.35], "O49": [8.78, 0.09, 3.84], "O50": [11.2, 10.76, 8.77], "O51": [1.56, 3.49, 6.65], "O52": [2.12, 11.26, 4.35], "O53": [1.7, 2.41, 0.46], "O54": [10.61, 6.29, 1.14], "O55": [1.28, 11.21, 11.42], "O56": [3.06, 11.54, 1.85], "O57": [4.61, 10.91, 3.97], "O58": [8.23, 3.89, 10.54], "O59": [1.69, 1.21, 7.87], "O60": [7.61, 2.8, 5.46], "O61": [6.72, 3.01, 2.16], "O62": [10.6, 5.92, 6.76], "O63": [3.97, 0.87, 11.0], "O64": [9.72, 0.03, 1.16], "O65": [0.37, 7.29, 3.41], "O66": [5.51, 4.08, -0.06], "O67": [6.82, 8.92, 6.78], "O68": [8.09, 6.1, 5.69], "O69": [11.15, 0.97, 3.15], "O70": [9.25, 2.8, 2.68], "O71": [10.71, 2.76, 11.69], "O72": [5.26, 4.68, 4.78], "O73": [1.62, 10.24, 7.48], "O74": [6.39, 5.55, 2.06], "O75": [3.77, 7.22, 10.82], "O76": [11.23, 7.94, 8.37], "O77": [10.45, 8.36, 5.83], "O79": [3.65, 8.61, 6.27], "O80": [6.89, 10.32, 12.0], "O81": [2.57, 7.49, 8.52], "O82": [3.86, 1.72, 5.6], "O83": [8.98, 1.01, 10.07], "O84": [4.29, 3.94, 2.31], "O85": [6.47, 11.91, 13.49], "O86": [6.35, 4.13, 7.59], "O88": [2.6, 9.21, 2.98], "O89": [10.31, 5.12, 3.62], "O90": [0.9, 7.71, 11.58], "Si91": [8.95, 5.73, 6.98], "Si92": [5.7, 4.09, 1.52], "Si94": [0.53, 11.43, 7.62], "Si95": [4.78, 0.85, 9.56], "Si96": [5.63, 6.95, 2.62], "Si97": [9.99, -0.15, 2.75], "Si98": [7.16, 10.48, 7.05], "Si99": [7.54, 3.22, 7.03], "Si100": [7.71, 0.81, 9.12], "Si102": [3.8, 6.65, 9.31], "Si103": [0.95, 2.68, 7.94], "Si104": [2.69, 7.49, 6.87], "Si106": [10.59, 6.46, 2.78], "Si107": [3.2, 10.69, 3.24], "Si108": [4.06, 4.78, 3.7], "Si109": [2.79, 11.3, 12.01], "Si110": [10.75, 2.6, 3.17], "C111": [6.96, 10.55, 1.5]}}, {"charge": "+3", "unpaired_electrons": 1, "carriers": "on or beside the defect", "formation_energy_in_r2scan_ev": -3.87, "correction_included_in_hse06_ev": 1.02, "bonds_of_the_added_C": "O at 1.35, O at 1.36, O at 1.36 Å", "atoms_with_most_spin": [{"atom": "C111", "spin": 0.6}], "other_minima": [{"uncorrected_energy_over_this_in_hse06_ev": -0.34, "unpaired_electrons": 1, "carriers": "some trapped elsewhere in the film"}, {"uncorrected_energy_over_this_in_hse06_ev": 1.8, "unpaired_electrons": 1, "carriers": "some trapped elsewhere in the film"}], "unpaired_electrons_tried_in_either_method": [1], "starts": {"HSE06": 4, "r²SCAN": 21}, "largest_force_ev_per_angstrom": 0.027, "relaxed_positions_of_atoms_that_moved_over_0.15_angstrom": {"La1": [2.84, 7.64, 1.31], "La2": [6.53, 1.0, 3.8], "La3": [3.82, 11.06, 6.57], "La4": [6.92, 5.63, 10.03], "La5": [9.1, 8.87, 8.98], "La7": [3.17, 3.39, 10.75], "La8": [7.98, 4.66, 3.77], "La9": [9.78, 1.14, 5.95], "La11": [8.89, 8.75, 0.82], "La12": [8.37, 8.95, 4.49], "La13": [1.84, 1.9, 4.68], "La14": [5.43, 9.08, 10.75], "La15": [0.65, 5.29, 5.06], "La16": [1.15, 9.37, 9.84], "La17": [8.29, 2.01, 0.48], "La18": [0.58, 9.51, 4.45], "La19": [10.27, 3.77, 9.51], "La20": [11.19, 0.34, 10.86], "O21": [4.09, 6.36, 3.14], "O22": [8.9, 4.16, 7.33], "O23": [4.22, 2.2, 8.86], "O24": [2.62, 4.3, 4.26], "O25": [10.34, 9.95, 3.19], "O26": [7.86, 1.86, 7.8], "O27": [0.85, 5.14, 11.99], "O28": [10.67, 5.86, 10.26], "O29": [3.31, 9.81, 11.7], "O30": [4.37, 11.03, 9.01], "O31": [-0.15, 11.74, 6.06], "O32": [3.6, 5.08, 9.18], "O33": [6.23, 11.51, 6.25], "O34": [7.59, -0.69, 8.52], "O35": [0.29, 3.66, 2.4], "O36": [10.97, 2.21, 7.66], "O37": [6.39, 1.18, 9.96], "O38": [7.41, 9.79, 2.48], "O40": [7.68, 7.75, -1.04], "O41": [8.43, 6.59, 8.27], "O42": [8.73, 10.53, 6.63], "O43": [10.21, 9.59, 10.85], "O44": [6.4, 7.43, 3.94], "O45": [9.27, 7.42, 2.89], "O46": [1.13, 3.2, 9.41], "O47": [5.26, 7.88, 1.4], "O49": [8.88, 0.14, 3.83], "O50": [11.27, 10.88, 8.73], "O51": [1.53, 3.65, 6.72], "O52": [2.13, 11.29, 4.36], "O53": [1.69, 2.42, 0.5], "O54": [10.63, 6.25, 1.11], "O55": [1.32, 11.29, 11.4], "O56": [3.07, 11.56, 1.86], "O57": [4.61, 10.94, 4.0], "O58": [8.22, 3.91, 10.56], "O59": [1.7, 1.27, 7.58], "O60": [7.65, 2.85, 5.44], "O61": [6.73, 3.06, 2.15], "O62": [10.6, 5.95, 6.78], "O63": [4.02, 0.88, 11.03], "O64": [9.77, -0.02, 1.1], "O65": [0.38, 7.31, 3.37], "O66": [5.49, 4.13, -0.06], "O67": [6.78, 8.95, 6.82], "O68": [8.09, 6.12, 5.7], "O69": [11.21, 1.0, 3.04], "O70": [9.26, 2.81, 2.67], "O71": [10.71, 2.79, 11.7], "O72": [5.25, 4.68, 4.79], "O73": [1.62, 10.26, 7.41], "O74": [6.36, 5.57, 2.07], "O75": [3.77, 7.21, 10.87], "O77": [10.47, 8.36, 5.78], "O79": [3.67, 8.65, 6.28], "O80": [6.92, 10.36, 12.01], "O81": [2.6, 7.56, 8.54], "O82": [3.87, 1.77, 5.63], "O83": [9.01, 1.09, 10.03], "O84": [4.28, 3.94, 2.32], "O85": [6.53, 12.03, 13.52], "O86": [6.33, 4.17, 7.55], "O88": [2.61, 9.24, 2.99], "O89": [10.29, 5.17, 3.63], "O90": [0.89, 7.73, 11.54], "Si91": [8.95, 5.78, 7.0], "Si92": [5.69, 4.12, 1.52], "Si94": [0.53, 11.45, 7.52], "Si95": [4.8, 0.88, 9.57], "Si96": [5.6, 6.96, 2.64], "Si97": [10.05, -0.14, 2.7], "Si98": [7.17, 10.49, 7.05], "Si99": [7.53, 3.27, 7.01], "Si100": [7.73, 0.87, 9.11], "Si102": [3.78, 6.66, 9.35], "Si103": [0.92, 2.7, 7.9], "Si104": [2.71, 7.52, 6.89], "Si106": [10.59, 6.49, 2.74], "Si107": [3.22, 10.71, 3.25], "Si108": [4.05, 4.79, 3.72], "Si109": [2.81, 11.33, 12.02], "Si110": [10.77, 2.61, 3.14], "C111": [6.7, 10.52, 1.58]}}, {"charge": "+2", "unpaired_electrons": 0, "carriers": "on or beside the defect", "lowest_of_the_charges_tried_at_fermi_levels": "above 3.80 eV and below 3.98 eV", "formation_energy_in_r2scan_ev": -2.26, "correction_included_in_hse06_ev": 0.49, "bonds_of_the_added_C": "O at 1.12, La at 2.81 Å", "unpaired_electrons_tried_in_either_method": [0, 2], "starts": {"HSE06": 1, "r²SCAN": 33}, "largest_force_ev_per_angstrom": 0.04, "relaxed_positions_of_atoms_that_moved_over_0.15_angstrom": {"La2": [6.63, 0.74, 4.16], "La4": [6.16, 5.49, 11.67], "La5": [9.06, 9.06, 8.86], "La6": [3.92, 3.56, 6.9], "La7": [2.94, 2.99, 10.61], "La8": [7.68, 5.26, 3.6], "La9": [9.92, 1.09, 5.98], "La10": [5.59, 6.88, 6.22], "La11": [9.31, 8.33, 0.71], "La12": [8.48, 9.0, 4.35], "La13": [1.78, 1.79, 4.31], "La14": [5.43, 8.83, 10.07], "La15": [0.95, 5.34, 5.46], "La17": [8.46, 2.23, 0.79], "La18": [0.61, 9.67, 4.04], "La19": [9.6, 4.28, 9.55], "O22": [8.79, 4.48, 6.78], "O23": [4.16, 1.89, 8.65], "O25": [10.25, 9.81, 2.62], "O26": [7.81, 2.65, 8.27], "O27": [1.01, 5.06, 12.13], "O28": [10.86, 6.04, 10.42], "O31": [1.12, 10.78, 6.05], "O32": [3.5, 4.74, 9.15], "O33": [5.73, 11.66, 6.65], "O34": [8.06, -0.01, 8.24], "O35": [0.15, 3.47, 2.45], "O36": [10.6, 2.66, 7.8], "O37": [6.4, 1.21, 9.93], "O38": [7.6, 9.07, 2.1], "O40": [7.48, 6.52, 1.57], "O41": [8.73, 6.6, 8.35], "O42": [7.98, 10.75, 5.97], "O43": [10.44, 9.72, 10.71], "O44": [6.43, 7.5, 3.75], "O45": [9.52, 7.23, 3.17], "O46": [0.99, 2.32, 9.41], "O47": [5.39, 7.91, 1.11], "O48": [3.2, 6.11, 6.43], "O49": [8.74, -0.03, 3.35], "O51": [1.42, 3.89, 7.23], "O52": [2.11, 11.45, 3.45], "O56": [3.8, 10.87, 1.56], "O57": [4.6, 10.82, 4.15], "O58": [7.89, 4.2, 11.01], "O59": [0.79, 1.44, 6.85], "O60": [7.69, 2.42, 5.63], "O61": [6.32, 1.54, 1.92], "O62": [10.6, 6.25, 6.53], "O64": [10.31, 0.62, 1.28], "O65": [0.59, 7.19, 3.53], "O67": [6.73, 9.25, 7.76], "O68": [8.03, 6.76, 5.75], "O69": [11.26, 0.25, 3.89], "O70": [9.13, 3.05, 2.97], "O71": [10.57, 3.23, 11.62], "O74": [6.63, 4.05, 1.95], "O76": [11.23, 8.26, 8.21], "O77": [10.57, 8.67, 5.6], "O78": [5.11, 6.84, 8.58], "O80": [7.68, 8.55, 10.68], "O82": [3.52, 1.63, 5.74], "O83": [9.01, 1.43, 10.26], "O85": [7.16, 11.42, 12.36], "O86": [6.18, 4.33, 7.0], "O89": [10.54, 5.01, 3.76], "Si91": [8.97, 6.09, 6.87], "Si94": [0.43, 11.36, 7.41], "Si96": [6.6, 7.81, 2.15], "Si97": [10.22, -0.16, 2.69], "Si98": [6.92, 10.76, 7.21], "Si99": [7.5, 3.44, 6.87], "Si100": [7.84, 1.31, 9.19], "Si101": [11.28, 7.76, 6.71], "Si102": [3.77, 6.3, 9.34], "Si103": [0.54, 2.72, 7.91], "Si105": [0.07, 6.38, 11.84], "Si106": [10.84, 6.38, 2.91], "Si107": [3.42, 10.54, 3.1], "Si110": [10.61, 3.39, 3.44], "C111": [6.5, 10.59, 0.13]}}, {"charge": "+1", "unpaired_electrons": 1, "carriers": "on or beside the defect", "formation_energy_in_r2scan_ev": 1.2, "correction_included_in_hse06_ev": 0.1, "bonds_of_the_added_C": "O at 1.19, La at 2.56, La at 3.19 Å", "atoms_with_most_spin": [{"atom": "C111", "spin": 0.56}, {"atom": "O85", "spin": 0.21, "from_the_added_atom_angstrom": 1.2, "bonds": "C at 1.19, La at 2.76, La at 2.92 Å"}], "other_minima": [{"uncorrected_energy_over_this_in_hse06_ev": 0.08, "unpaired_electrons": 1}], "unpaired_electrons_tried_in_either_method": [1], "starts": {"HSE06": 3, "r²SCAN": 33}, "largest_force_ev_per_angstrom": 0.042, "relaxed_positions_of_atoms_that_moved_over_0.15_angstrom": {"La5": [8.89, 8.66, 9.12], "La8": [7.58, 4.89, 3.83], "La9": [9.9, 1.3, 6.04], "La11": [9.24, 8.46, 0.96], "La14": [5.36, 8.89, 10.47], "La15": [1.05, 5.37, 5.45], "La17": [8.42, 2.07, 0.85], "La18": [0.47, 9.6, 4.0], "La19": [9.58, 4.22, 9.64], "O22": [8.79, 4.36, 6.42], "O23": [4.25, 1.85, 8.59], "O25": [10.13, 10.06, 2.76], "O26": [7.83, 2.64, 8.11], "O27": [1.01, 5.11, 12.1], "O28": [10.85, 6.03, 10.37], "O33": [5.75, 11.42, 6.52], "O34": [8.11, 0.05, 8.04], "O35": [0.17, 3.59, 2.44], "O36": [10.69, 2.83, 7.82], "O37": [6.48, 1.18, 9.87], "O38": [7.53, 9.08, 2.44], "O39": [1.23, 7.73, 6.54], "O41": [8.68, 6.31, 8.28], "O43": [10.36, 9.57, 10.78], "O44": [6.18, 7.69, 4.1], "O45": [10.06, 7.64, 3.14], "O49": [8.53, 0.39, 2.92], "O50": [10.46, 10.99, 7.43], "O57": [4.26, 10.98, 4.18], "O60": [7.32, 2.54, 5.48], "O62": [10.67, 6.17, 6.57], "O64": [10.49, 0.79, 1.3], "O67": [7.19, 9.17, 7.3], "O69": [10.98, 0.54, 4.01], "O70": [9.17, 3.11, 3.03], "O71": [10.61, 3.21, 11.61], "O76": [11.1, 8.18, 8.31], "O77": [10.64, 8.62, 5.7], "O78": [5.19, 7.03, 8.73], "O80": [7.63, 7.87, 10.96], "O83": [9.07, 1.55, 10.1], "O85": [7.97, 11.02, 11.9], "O87": [11.33, 3.06, 4.84], "O89": [10.48, 5.14, 3.74], "Si97": [10.11, 0.08, 2.71], "Si100": [7.88, 1.3, 9.07], "Si101": [11.29, 7.7, 6.82], "Si105": [0.05, 6.41, 11.79], "Si110": [10.65, 3.51, 3.45], "C111": [7.33, 10.32, -0.6]}}, {"charge": "0", "unpaired_electrons": 0, "carriers": "on or beside the defect", "formation_energy_in_r2scan_ev": 4.63, "bonds_of_the_added_C": "O at 1.26, Si at 1.97, La at 2.64, La at 2.94 Å", "other_minima": [{"uncorrected_energy_over_this_in_hse06_ev": 0.25, "unpaired_electrons": 2}, {"uncorrected_energy_over_this_in_hse06_ev": 0.32, "unpaired_electrons": 2}], "unpaired_electrons_tried_in_either_method": [0, 2], "starts": {"HSE06": 3, "r²SCAN": 41}, "largest_force_ev_per_angstrom": 0.026, "relaxed_positions_of_atoms_that_moved_over_0.15_angstrom": {"La9": [9.78, 1.4, 6.23], "La11": [9.15, 8.96, 0.83], "La13": [2.19, 1.61, 4.26], "La20": [11.39, 0.69, 10.82], "O22": [8.74, 4.22, 6.41], "O23": [4.17, 1.98, 8.63], "O25": [10.1, 10.27, 3.5], "O26": [7.95, 2.48, 8.11], "O27": [1.06, 4.98, 11.92], "O28": [10.88, 5.88, 10.27], "O29": [3.25, 9.6, 11.13], "O30": [4.78, 10.96, 9.07], "O31": [1.15, 11.04, 5.77], "O33": [5.72, 11.06, 6.31], "O34": [8.1, 0.13, 7.72], "O35": [0.34, 3.68, 2.46], "O36": [10.74, 2.8, 7.87], "O37": [6.44, 1.45, 9.88], "O42": [8.06, 11.05, 5.45], "O43": [10.32, 9.62, 10.6], "O45": [10.32, 7.9, 2.66], "O50": [10.48, 11.03, 7.21], "O52": [1.56, 11.33, 3.03], "O54": [10.8, 5.83, 1.17], "O55": [1.32, 11.19, 11.49], "O56": [3.64, 10.97, 1.46], "O57": [3.93, 11.34, 4.07], "O59": [0.87, 1.57, 6.82], "O60": [7.3, 2.4, 5.51], "O64": [10.16, -0.12, 0.97], "O67": [7.43, 9.09, 7.09], "O68": [8.13, 6.59, 5.68], "O69": [10.99, 1.17, 3.21], "O73": [1.33, 10.88, 8.34], "O80": [7.67, 7.85, 11.05], "O82": [3.7, 1.66, 5.82], "O83": [9.13, 1.53, 10.1], "O85": [7.2, 10.81, 11.48], "O86": [6.22, 4.36, 7.18], "O87": [11.13, 3.04, 4.82], "Si91": [8.99, 5.79, 6.79], "Si94": [0.41, 11.47, 7.16], "Si95": [4.96, 0.88, 9.5], "Si98": [7.19, 10.67, 6.79], "Si99": [7.38, 3.33, 6.85], "Si100": [7.89, 0.97, 9.18], "Si105": [0.06, 6.3, 11.7], "Si107": [3.04, 10.66, 2.92], "C111": [7.51, 10.6, -1.48]}}, {"charge": "−1", "unpaired_electrons": 1, "carriers": "on or beside the defect", "lowest_of_the_charges_tried_at_fermi_levels": "above 3.98 eV and below 4.29 eV", "formation_energy_in_r2scan_ev": 7.55, "correction_included_in_hse06_ev": 0.06, "bonds_of_the_added_C": "O at 1.36, Si at 1.81, La at 2.70 Å", "atoms_with_most_spin": [{"atom": "C111", "spin": 0.62}, {"atom": "O83", "spin": 0.17, "from_the_added_atom_angstrom": 1.4, "bonds": "C at 1.36, La at 2.37, La at 2.55, La at 2.71 Å"}], "other_minima": [{"uncorrected_energy_over_this_in_hse06_ev": 0.14, "unpaired_electrons": 1}], "unpaired_electrons_tried_in_either_method": [1, 3], "starts": {"HSE06": 2, "r²SCAN": 36}, "largest_force_ev_per_angstrom": 0.041, "relaxed_positions_of_atoms_that_moved_over_0.15_angstrom": {"La5": [8.87, 8.29, 9.09], "La9": [9.67, 1.36, 6.86], "La19": [9.53, 4.03, 9.63], "La20": [11.44, 0.78, 11.2], "O25": [10.24, 10.56, 3.93], "O27": [0.96, 5.2, 12.02], "O28": [10.73, 6.0, 10.35], "O36": [10.86, 3.28, 7.71], "O37": [6.36, 0.89, 10.18], "O43": [10.31, 9.22, 10.61], "O46": [1.14, 2.63, 9.4], "O50": [10.42, 10.84, 7.46], "O51": [1.66, 3.91, 7.02], "O53": [1.54, 2.47, 0.6], "O59": [0.62, 1.54, 7.02], "O63": [3.79, 0.7, 10.76], "O64": [10.27, -0.72, 1.11], "O69": [10.99, 1.27, 2.55], "O71": [10.64, 3.09, 11.84], "O83": [10.05, 1.38, 9.38], "O85": [7.41, 10.17, 10.45], "Si93": [0.48, 3.62, 0.91], "Si100": [7.73, 0.11, 9.71], "C111": [8.88, 12.53, -1.22]}}, {"charge": "−2", "unpaired_electrons": 0, "carriers": "on or beside the defect", "lowest_of_the_charges_tried_at_fermi_levels": "above 4.29 eV and below 4.55 eV", "formation_energy_in_r2scan_ev": 11.11, "correction_included_in_hse06_ev": 0.39, "bonds_of_the_added_C": "O at 1.45, Si at 1.79, La at 2.51 Å", "other_minima": [{"uncorrected_energy_over_this_in_hse06_ev": 0.98, "unpaired_electrons": 0}, {"uncorrected_energy_over_this_in_hse06_ev": 2.01, "unpaired_electrons": 0}], "unpaired_electrons_tried_in_either_method": [0, 2], "starts": {"HSE06": 3, "r²SCAN": 31}, "largest_force_ev_per_angstrom": 0.018, "relaxed_positions_of_atoms_that_moved_over_0.15_angstrom": {"La5": [8.88, 8.22, 9.13], "La9": [9.7, 1.33, 6.92], "La19": [9.47, 3.86, 9.64], "La20": [11.37, 0.75, 11.12], "O25": [10.25, 10.55, 3.96], "O27": [0.94, 5.17, 12.0], "O28": [10.68, 5.94, 10.34], "O30": [4.58, 10.77, 9.03], "O36": [10.89, 3.3, 7.64], "O37": [6.35, 0.78, 10.26], "O43": [10.33, 9.19, 10.63], "O46": [1.16, 2.66, 9.37], "O50": [10.48, 10.82, 7.51], "O51": [1.69, 3.91, 6.99], "O53": [1.55, 2.44, 0.57], "O57": [4.21, 11.11, 4.13], "O60": [7.01, 2.56, 5.43], "O63": [3.77, 0.68, 10.74], "O64": [10.33, -0.77, 1.14], "O69": [11.03, 1.25, 2.59], "O71": [10.64, 3.05, 11.86], "O83": [10.08, 1.47, 9.36], "Si93": [0.49, 3.59, 0.9], "Si100": [7.81, 0.13, 9.8], "Si103": [0.71, 3.0, 7.87], "C111": [8.83, 12.68, -1.18]}}, {"charge": "−3", "unpaired_electrons": 1, "carriers": "on or beside the defect", "formation_energy_in_r2scan_ev": 15.59, "correction_included_in_hse06_ev": 0.73, "bonds_of_the_added_C": "Si at 1.83, Si at 1.84, La at 2.66, La at 2.70, La at 2.73 Å", "atoms_with_most_spin": [{"atom": "C111", "spin": 0.77}], "other_minima": [{"uncorrected_energy_over_this_in_hse06_ev": 0.18, "unpaired_electrons": 1}, {"uncorrected_energy_over_this_in_hse06_ev": 0.31, "unpaired_electrons": 1}], "unpaired_electrons_tried_in_either_method": [1], "starts": {"HSE06": 4, "r²SCAN": 32}, "largest_force_ev_per_angstrom": 0.022, "relaxed_positions_of_atoms_that_moved_over_0.15_angstrom": {"La2": [6.28, 0.86, 4.24], "La5": [9.08, 8.37, 9.16], "La6": [3.93, 3.6, 7.13], "La7": [3.35, 2.58, 10.54], "La9": [9.47, 1.06, 7.51], "La11": [9.27, 8.61, 0.87], "La12": [8.53, 9.08, 4.8], "La13": [2.05, 1.71, 4.42], "La14": [5.57, 8.79, 10.37], "La15": [0.82, 5.23, 4.99], "La17": [8.1, 2.24, 0.85], "La18": [0.31, 9.68, 3.62], "La19": [9.47, 4.32, 9.67], "La20": [11.52, 0.12, 11.56], "O21": [3.64, 5.65, 2.64], "O23": [5.08, 1.85, 8.63], "O24": [2.88, 4.14, 4.7], "O25": [9.84, 10.54, 3.61], "O26": [8.12, 2.98, 8.17], "O27": [0.33, 5.06, 11.32], "O28": [10.35, 6.56, 10.4], "O30": [4.91, 10.62, 8.95], "O31": [0.98, 11.13, 5.66], "O32": [3.75, 4.71, 9.34], "O33": [5.52, 10.75, 6.1], "O34": [7.19, 0.2, 8.05], "O35": [0.2, 3.78, 1.96], "O36": [11.01, 2.87, 8.43], "O37": [7.02, 0.79, 10.46], "O39": [1.31, 7.39, 6.43], "O42": [7.98, 11.17, 5.99], "O43": [10.61, 9.49, 10.51], "O45": [10.02, 7.85, 3.02], "O46": [2.05, 2.45, 8.71], "O48": [3.52, 6.03, 6.6], "O49": [8.22, 0.73, 3.06], "O50": [10.4, 10.63, 7.36], "O51": [1.3, 3.96, 6.83], "O52": [1.54, 11.73, 2.85], "O53": [1.34, 2.4, 0.01], "O55": [1.75, 11.43, 11.11], "O56": [3.66, 11.19, 1.39], "O57": [3.8, 11.56, 4.05], "O59": [0.41, 1.47, 6.92], "O60": [6.97, 2.54, 5.7], "O61": [5.97, 1.51, 1.8], "O63": [4.58, 0.48, 10.64], "O64": [11.6, -1.84, 1.18], "O65": [0.8, 7.1, 3.2], "O66": [4.71, 3.52, 0.43], "O67": [7.21, 9.08, 7.4], "O69": [10.73, 1.18, 2.26], "O71": [10.3, 2.8, 11.53], "O72": [5.44, 5.09, 4.55], "O73": [1.33, 10.81, 8.19], "O76": [11.3, 7.98, 8.18], "O77": [10.8, 8.46, 5.56], "O78": [5.16, 7.02, 8.8], "O79": [3.62, 8.61, 6.83], "O80": [7.5, 7.45, 10.92], "O81": [2.56, 7.12, 8.83], "O82": [3.56, 1.62, 6.03], "O83": [9.62, 0.49, 9.79], "O84": [4.38, 3.09, 3.1], "O85": [7.68, 9.94, 10.46], "O87": [11.55, 2.75, 4.28], "O88": [2.65, 9.36, 2.95], "O89": [10.38, 5.36, 3.76], "O90": [1.05, 7.54, 11.7], "Si92": [5.33, 2.97, 1.79], "Si93": [0.19, 3.45, 0.36], "Si94": [0.24, 11.36, 7.11], "Si95": [5.82, 0.54, 9.25], "Si97": [9.51, 0.04, 2.42], "Si98": [6.83, 10.63, 7.04], "Si100": [8.4, -0.11, 10.66], "Si101": [11.41, 7.52, 6.68], "Si102": [3.88, 6.29, 9.53], "Si104": [2.77, 7.31, 7.19], "Si105": [-0.22, 6.57, 11.62], "Si107": [2.97, 10.94, 2.82], "Si108": [4.12, 4.62, 3.76], "Si109": [3.25, 11.04, 11.56], "Si110": [10.78, 2.73, 2.87], "C111": [8.79, 11.27, 0.84]}}, {"charge": "−4", "unpaired_electrons": 0, "carriers": "on or beside the defect", "lowest_of_the_charges_tried_at_fermi_levels": "above 4.55 eV", "formation_energy_in_r2scan_ev": 18.6, "correction_included_in_hse06_ev": 1.45, "bonds_of_the_added_C": "Si at 1.77, Si at 1.78, La at 2.56, La at 2.57, La at 2.65 Å", "other_minima": [{"uncorrected_energy_over_this_in_hse06_ev": 0.62, "unpaired_electrons": 0}], "unpaired_electrons_tried_in_either_method": [0], "starts": {"HSE06": 3, "r²SCAN": 17}, "largest_force_ev_per_angstrom": 0.025, "relaxed_positions_of_atoms_that_moved_over_0.15_angstrom": {"La1": [3.03, 7.51, 1.52], "La2": [6.37, 0.81, 4.23], "La5": [9.07, 8.34, 9.22], "La6": [3.93, 3.63, 7.12], "La7": [3.37, 2.54, 10.53], "La9": [9.47, 1.06, 7.5], "La11": [9.23, 8.79, 0.94], "La12": [8.57, 9.08, 4.82], "La13": [2.07, 1.74, 4.39], "La14": [5.59, 8.8, 10.44], "La15": [0.81, 5.25, 4.99], "La17": [8.11, 2.18, 0.84], "La18": [0.32, 9.71, 3.58], "La19": [9.47, 4.31, 9.69], "La20": [11.48, 0.22, 11.54], "O21": [3.69, 5.65, 2.63], "O23": [5.07, 1.79, 8.6], "O24": [2.87, 4.17, 4.69], "O25": [9.82, 10.51, 3.54], "O26": [8.11, 2.97, 8.18], "O27": [0.43, 5.1, 11.37], "O28": [10.38, 6.51, 10.37], "O30": [4.94, 10.6, 8.97], "O31": [1.01, 11.17, 5.63], "O32": [3.78, 4.71, 9.35], "O33": [5.51, 10.72, 6.11], "O34": [7.2, 0.19, 8.02], "O35": [0.25, 3.79, 1.99], "O36": [11.02, 2.88, 8.43], "O37": [7.07, 0.83, 10.42], "O38": [7.53, 9.17, 2.63], "O39": [1.31, 7.36, 6.47], "O40": [7.36, 6.57, 2.33], "O42": [7.95, 11.17, 5.96], "O43": [10.6, 9.48, 10.51], "O44": [6.05, 7.94, 4.26], "O45": [10.03, 7.87, 3.0], "O46": [2.06, 2.47, 8.71], "O47": [5.39, 7.99, 1.5], "O48": [3.55, 6.06, 6.63], "O49": [8.3, 0.81, 3.07], "O50": [10.4, 10.66, 7.25], "O51": [1.31, 4.0, 6.84], "O52": [1.6, 11.75, 2.86], "O53": [1.4, 2.43, 0.03], "O55": [1.8, 11.48, 11.08], "O56": [3.69, 11.17, 1.4], "O57": [3.85, 11.56, 4.06], "O59": [0.42, 1.5, 6.91], "O60": [7.01, 2.53, 5.69], "O61": [5.97, 1.48, 1.84], "O63": [4.64, 0.46, 10.66], "O64": [11.66, -1.81, 1.16], "O65": [0.81, 7.11, 3.18], "O67": [7.24, 9.07, 7.38], "O69": [10.82, 1.18, 2.32], "O70": [9.32, 3.28, 2.67], "O71": [10.36, 2.85, 11.54], "O72": [5.44, 5.03, 4.58], "O73": [1.31, 10.84, 8.17], "O77": [10.85, 8.44, 5.54], "O78": [5.17, 7.04, 8.85], "O79": [3.58, 8.65, 6.9], "O80": [7.5, 7.46, 10.97], "O81": [2.57, 7.1, 8.87], "O82": [3.54, 1.65, 6.03], "O83": [9.62, 0.47, 9.71], "O84": [4.34, 3.09, 3.08], "O85": [7.69, 9.96, 10.44], "O87": [11.55, 2.79, 4.3], "O88": [2.68, 9.36, 2.97], "Si93": [0.25, 3.49, 0.38], "Si94": [0.25, 11.39, 7.07], "Si95": [5.86, 0.52, 9.26], "Si96": [6.48, 7.94, 2.7], "Si97": [9.53, 0.06, 2.35], "Si98": [6.83, 10.61, 7.03], "Si100": [8.44, -0.1, 10.7], "Si101": [11.42, 7.53, 6.69], "Si102": [3.9, 6.29, 9.56], "Si104": [2.78, 7.33, 7.23], "Si105": [-0.2, 6.59, 11.62], "Si107": [3.02, 10.94, 2.84], "Si108": [4.12, 4.62, 3.76], "Si109": [3.28, 11.05, 11.57], "Si110": [10.81, 2.73, 2.87], "C111": [8.85, 11.32, 0.81]}}]}